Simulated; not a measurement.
{"series": "Al(CH3)2Cl* → Al(CH3)2* + Cl* on θ-CuAl₂(001)", "what_changes": "the layer that covers the face", "about": "These values are gathered from the members' own records, and the series may have further members that aren't given here. A pair of members is compared in the methods that have both. The methods disagree on it if two put it in opposite orders, each by more than any stated margin, and it's otherwise too close to tell if one is within that margin. Signs are counted likewise. A percentage is null where the mean size is within the margin. Agreement between methods doesn't show that they're right.", "quantities": [{"quantity": "the top above the free molecule, in eV", "methods_and_checks": ["Plane-wave PAW DFT. rev-vdW-DF2 made the structures and vibrations, from starts that learned potentials proposed, and r²SCAN+rVV10, optB88-vdW and RPBE are single points on those structures. optB88-vdW is close kin to rev-vdW-DF2, so their agreement shows little. RPBE has no dispersion, so it binds large fragments too weakly, to the slab and to each other. A star marks what is adsorbed. Energies are electronic, with no zero-point energy unless they say so. PET-MAD ran with D3 dispersion. A covered cell keeps its whole layer, and no barrier to getting through that is counted. Against 15 barriers of small molecules on Ru, Rh, Ir and NiAl, derived from measurements (three are those of functionals that match molecular beams, one of them RPBE), the mean absolute error was 0.41 eV (46% of the mean size) in rev-vdW-DF2, 0.50 (55%) in r²SCAN+rVV10, 0.35 (39%) in optB88-vdW and 0.16 (18%) in RPBE. On average rev-vdW-DF2 put the 7 from the gas 0.56 eV (77%) too low, the 5 splittings on the surface 0.29 eV (31%) too low and the 3 recombinations 0.28 eV (22%) too high. In rev-vdW-DF2, 29 differences between them of over 0.2 eV (0.87 on average) were 58% off, and 86% had the right sign. So rev-vdW-DF2 missed our pass mark (0.2 eV and 25%, with differences under 50% off and 85% right in sign). RPBE met it. Trends between faces are barely tested. No measured case had a halogen, a precursor or a large ligand, or was on Mo or a silicide. That check is of clean faces. Among spectators only two values were checked, water's binding among O on Ru and CO's barrier to burning among O on Rh (with 0.44 of a layer, against the measured 0.5), and the mean absolute error was 0.18 eV (20% of the mean size) in rev-vdW-DF2, 0.33 (37%) in r²SCAN+rVV10, 0.18 (21%) in optB88-vdW and 0.27 (30%) in RPBE. These are too few for a pass."], "members": [{"member": "none", "rev-vdW-DF2": -0.92, "r²SCAN+rVV10": -0.94, "optB88-vdW": -0.97, "RPBE": -0.2}, {"member": "iPr-amd*, 2 in the cell, or 1.1 a nm² (iPr-amd is N,N'-diisopropylacetamidinate, C8H17N2)", "rev-vdW-DF2": -1.12, "r²SCAN+rVV10": -1.11, "optB88-vdW": -1.27, "RPBE": 0.09}, {"member": "Me-amd*, 4 in the cell, or 2.2 a nm² (Me-amd is N,N'-dimethylacetamidinate, C4H9N2)", "note": "Its own record lists doubts. ", "r²SCAN+rVV10": -1.29, "optB88-vdW": -1.22, "RPBE": 0.48}, {"member": "acac*, 4 in the cell, or 2.2 a nm² (acac is acetylacetonate, C5H7O2)", "note": "Its own record lists doubts. ", "rev-vdW-DF2": -0.73, "r²SCAN+rVV10": -0.78, "optB88-vdW": -0.98, "RPBE": 1.1}, {"member": "dmap*, 4 in the cell, or 2.2 a nm² (dmap is 1-dimethylamino-2-propoxide, C5H12NO)", "note": "Its own record lists doubts.", "rev-vdW-DF2": -0.9, "r²SCAN+rVV10": -0.87, "optB88-vdW": -1.14, "RPBE": 0.6}, {"member": "hfac*, 4 in the cell, or 2.2 a nm² (hfac is hexafluoroacetylacetonate, C5HO2F6)", "note": "Its own record lists doubts. ", "r²SCAN+rVV10": -0.73, "optB88-vdW": -0.57, "RPBE": 1.48}, {"member": "(Cp)*, 7 in the cell, or 3.8 a nm² (Cp is cyclopentadienyl, C5H5)", "note": "On the lowest proposed path DFT couldn't converge this step's saddle, so the barrier is only an estimate, which may be too high or too low. Its own record lists doubts.", "optB88-vdW": -0.5, "RPBE": 0.99}, {"member": "CH3*, 10 in the cell, or 6.8 a nm²", "note": "The saddle's mode hardly changes the reacting Al–Cl distance, so it's mainly another motion, such as a turn, a slide or an approach to the slab. Its own record lists doubts. ", "rev-vdW-DF2": 0.37, "r²SCAN+rVV10": 0.12, "optB88-vdW": 0.39, "RPBE": 2.25}, {"member": "I*, 10 in the cell, or 6.8 a nm²", "note": "Its own record lists doubts.", "rev-vdW-DF2": 0.14, "r²SCAN+rVV10": 0.16, "optB88-vdW": 0.01, "RPBE": 1.49}, {"member": "Cl*, 12 in the cell, or 8.2 a nm²", "note": "On the lowest proposed path DFT couldn't converge this step's saddle, so the barrier is only an estimate, which may be too high or too low. Its own record lists doubts. ", "rev-vdW-DF2": 0.97, "r²SCAN+rVV10": 1.1, "optB88-vdW": 0.88, "RPBE": 2.92}, {"member": "N*, 16 in the cell, or 10.9 a nm²", "note": "Its own record lists doubts.", "rev-vdW-DF2": -1.31, "r²SCAN+rVV10": -1.48, "optB88-vdW": -1.45, "RPBE": -0.45}, {"member": "Al*, 23 in the cell, or 15.7 a nm²", "note": "Its own record lists doubts.", "rev-vdW-DF2": -0.92, "r²SCAN+rVV10": -0.99, "optB88-vdW": -0.97, "RPBE": -0.27}, {"member": "Cu*, 32 in the cell, or 21.9 a nm²", "note": "Its own record lists doubts. ", "r²SCAN+rVV10": -1.95, "optB88-vdW": -0.67, "RPBE": 0.59}]}]}